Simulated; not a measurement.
{"material": "Au on O-terminated diamond(110)", "family": "contacts to diamond", "design": {"semiconductor": "diamond", "face": "(110)", "contact": "Au", "termination": "O"}, "name": "Au on O-terminated diamond(110)", "semiconductor": "diamond", "semiconductor_face": "(110)", "contact": "Au", "contact_structure": "fcc", "contact_space_group": "Fm-3m", "spin": "none, so any magnetic order is left out", "terminating_element": "O", "segregated_element": null, "method": "Periodic cells of alternating semiconductor and contact, each with two interfaces and its own orientation of the contact, which takes the strain. The learned potential PET-MAD chose each cell's endings and arrangement. Our DFT code then relaxed all but the semiconductor's middle in r²SCAN (PAW, 480 eV). A barrier joins r²SCAN's Fermi level to the bulk's HSE06 band edges through the electrostatic potential in that middle, with spin–orbit coupling in the valence edge. It and the interface energy are means of the cell's two interfaces. The interface energy is against the bulk semiconductor and the strained contact, whose strain energy is the learned potential's, at the chemical potentials given, which are in the middle of any range that is left free, and against the pure element for any added atoms. That with no reservoir has each cell at the potentials that favour it least, of those that the two crystals allow. A relaxation has settled once its forces are under 0.12 eV/Å and the next step promises under 0.03 eV, or once they are under 0.35 eV/Å and two steps have gained under 0.03 eV.", "check_against_measurements": {"summary": "This method failed its comparison with measurements on such contacts. Against published hole barriers of 38 contacts on bare or terminated diamond, it was 0.62 eV off (root mean square), and 0.31 eV too high on average. The difference between two contacts or terminations was 0.66 eV off, which ties with the 0.67 eV of predicting none. Compounds and interface energies are unchecked. That comparison came before terminated faces were made to keep their order, and a rerun of most of those cases was no better. The calculated gap is 5.30 eV, against a measured 5.47 (as quoted by Baumann and Nemanich, Journal of Applied Physics 83, 2072, 1998). So these values are this method's, and aren't known to be a real contact's.", "properties": {}}, "notes": ["every interface is clean and at 0 K; the search lets the outer 3 to 4 Å of each crystal mix, which for a reactive metal can take up most or all of the contact, as that may be only 11 Å thick", "the search is short and can miss the lowest arrangement, and the barriers have no image lowering or band bending", "the k-mesh is shifted to leave out the zone's centre, so states at a band's very edge aren't sampled; a negative barrier means that the Fermi level lies in the band, and its size is rough", "VASP supplied the band edges' small steps from the k-mesh to the true extrema, and the spin–orbit shift", "each face has one terminating atom for each of its outer atoms, and the search favoured arrangements that keep that layer on it under the contact"], "electron_barrier_eV": 2.05, "hole_barrier_eV": 3.24, "hse06_band_gap_eV": 5.3, "interface_energy_J_per_m2": 2.79, "interface_energy_with_no_reservoir_J_per_m2": 2.79, "values_are": "means over the cells", "cells_without_a_result": 0, "barrier_standard_error_eV": 0.67, "barrier_standard_error_is": "from these cells' scatter", "chemical_potentials_against_the_elements_eV": {"C": 0.0, "Au": 0.0}, "cells": [{"contact_face": "(110)", "contact_strains_percent": [5.7, 5.7], "area_angstrom2": 26.9, "formula": "C78Au18O12", "electron_barrier_eV": 3.39, "hole_barrier_eV": 1.91, "interface_energy_J_per_m2": 2.38, "k_mesh": [6, 4, 1], "largest_force_eV_per_angstrom": 0.308, "relaxation_settled": true, "thickest_mixed_layer_angstrom": 0.0, "contact_atoms": 18, "contact_atoms_over_3.6_angstrom_from_the_semiconductors": 15, "structure_from_the_learned_potential": {"lattice_angstrom": [[2.518, 3.561, 0.0], [-5.035, 3.561, 0.0], [-1.873, -0.049, 33.139]], "species": ["Au", "Au", "Au", "Au", "Au", "Au", "O", "O", "O", "O", "O", "O", "C", "C", "C", "C", "C", "C", "C", "C", "C", "C", "C", "C", "C", "C", "C", "C", "C", "C", "C", "C", "C", "C", "C", "C", "C", "C", "C", "C", "C", "C", "C", "C", "C", "C", "C", "C", "C", "C", "C", "C", "C", "C", "C", "C", "C", "C", "C", "C", "C", "C", "C", "C", "C", "C", "C", "C", "C", "C", "C", "C", "C", "C", "C", "C", "C", "C", "C", "C", "C", "C", "C", "C", "C", "C", "C", "C", "C", "O", "O", "C", "O", "O", "O", "O", "Au", "Au", "Au", "Au", "Au", "Au", "Au", "Au", "Au", "Au", "Au", "Au"], "cartesian_positions_angstrom": [[-3.331, 3.733, -13.109], [-0.711, 2.098, -12.837], [-0.604, 4.844, -11.439], [1.846, 3.118, -11.436], [-3.124, 4.023, -10.482], [-0.601, 2.244, -10.142], [-1.24, 1.189, -8.167], [-0.017, 3.266, -8.165], [-3.18, 5.871, -7.83], [-0.595, 5.7, -7.826], [-4.305, 3.96, -7.744], [-1.991, 4.056, -7.75], [1.016, 1.544, -7.022], [-2.274, 2.912, -7.027], [-2.323, 6.457, -6.975], [-1.463, 5.115, -6.98], [-1.235, 1.832, -6.947], [-0.023, 2.623, -6.944], [0.012, 3.547, -5.68], [1.242, 4.464, -5.682], [-1.242, 4.441, -5.639], [-0.02, 0.014, -5.635], [-3.768, 4.461, -5.627], [-2.532, 3.554, -5.633], [0.002, 2.666, -4.408], [-2.522, 6.229, -4.405], [-1.264, 1.781, -4.407], [-1.253, 5.343, -4.405], [1.261, 1.788, -4.398], [-2.519, 2.666, -4.401], [-2.518, 3.561, -3.147], [-1.259, 4.451, -3.147], [-2.518, 7.121, -3.147], [-3.777, 4.451, -3.147], [0.0, 3.561, -3.147], [-1.259, 0.89, -3.147], [-1.259, 5.341, -1.888], [-2.518, 2.67, -1.888], [-3.777, 5.341, -1.888], [-2.518, 6.231, -1.888], [-1.259, 1.78, -1.888], [0.0, 2.67, -1.888], [-2.518, 3.561, -0.629], [-1.259, 4.451, -0.629], [-2.518, 7.121, -0.629], [-3.777, 4.451, -0.629], [0.0, 3.561, -0.629], [1.259, 4.451, -0.629], [-1.259, 5.341, 0.629], [-2.518, 2.67, 0.629], [-3.777, 5.341, 0.629], [-2.518, 6.231, 0.629], [-1.259, 1.78, 0.629], [0.0, 2.67, 0.629], [-2.518, 3.561, 1.888], [-1.259, 4.451, 1.888], [-2.518, 7.121, 1.888], [-3.777, 4.451, 1.888], [0.0, 3.561, 1.888], [1.259, 4.451, 1.888], [-1.259, 5.341, 3.147], [-2.518, 2.67, 3.147], [-3.777, 5.341, 3.147], [-2.518, 6.231, 3.147], [-1.259, 1.78, 3.147], [0.0, 2.67, 3.147], [-2.522, 3.561, 4.395], [-5.023, 3.561, 4.391], [-3.771, 4.456, 4.401], [1.258, 4.442, 4.404], [-0.004, 3.558, 4.41], [-1.26, 4.444, 4.417], [-2.496, 6.24, 5.649], [1.272, 1.807, 5.648], [-0.012, 2.647, 5.666], [-1.28, 1.776, 5.663], [-2.519, 2.661, 5.694], [-1.247, 5.341, 5.698], [-2.515, 3.64, 6.788], [0.009, 0.059, 6.828], [1.234, 4.426, 6.891], [-3.723, 4.471, 6.923], [-0.014, 3.488, 6.929], [-1.253, 4.355, 7.006], [-2.641, 6.54, 8.138], [-3.683, 5.421, 8.168], [-0.015, 2.573, 8.24], [-1.115, 1.434, 8.309], [-1.192, 4.918, 8.507], [-1.447, 6.195, 8.668], [-0.431, 0.424, 9.006], [0.106, 4.736, 9.239], [-2.102, 4.147, 9.289], [-3.358, 4.851, 9.42], [0.018, 3.295, 9.424], [-2.338, 1.723, 10.422], [-1.357, 6.102, 12.229], [1.204, 4.297, 12.116], [-3.819, 5.178, 12.959], [-1.277, 3.389, 13.157], [2.08, 3.676, 14.612], [-0.44, 5.467, 14.822], [-2.89, 4.535, 15.96], [-0.347, 2.744, 15.951], [2.246, 3.606, 17.33], [-0.225, 5.427, 17.548], [-0.193, 2.774, 18.797], [-2.707, 4.553, 18.805]]}, "structure_relaxed_in_r2scan": {"lattice_angstrom": [[2.518, 3.561, 0.0], [-5.035, 3.561, 0.0], [-1.743, 0.101, 33.08]], "species": ["Au", "Au", "Au", "Au", "Au", "Au", "O", "O", "O", "O", "O", "O", "C", "C", "C", "C", "C", "C", "C", "C", "C", "C", "C", "C", "C", "C", "C", "C", "C", "C", "C", "C", "C", "C", "C", "C", "C", "C", "C", "C", "C", "C", "C", "C", "C", "C", "C", "C", "C", "C", "C", "C", "C", "C", "C", "C", "C", "C", "C", "C", "C", "C", "C", "C", "C", "C", "C", "C", "C", "C", "C", "C", "C", "C", "C", "C", "C", "C", "C", "C", "C", "C", "C", "C", "C", "C", "C", "C", "C", "O", "O", "C", "O", "O", "O", "O", "Au", "Au", "Au", "Au", "Au", "Au", "Au", "Au", "Au", "Au", "Au", "Au"], "cartesian_positions_angstrom": [[-3.375, 3.658, -13.12], [-0.714, 2.077, -12.828], [-0.549, 4.891, -11.343], [1.886, 3.164, -11.354], [-3.083, 4.065, -10.502], [-0.551, 2.29, -10.153], [-1.225, 1.216, -8.186], [-0.028, 3.268, -8.164], [-3.195, 5.875, -7.835], [-0.587, 5.686, -7.828], [-4.299, 3.95, -7.749], [-2.011, 4.058, -7.752], [1.018, 1.543, -7.018], [-2.284, 2.904, -7.018], [-2.318, 6.452, -6.986], [-1.472, 5.115, -6.985], [-1.234, 1.84, -6.953], [-0.021, 2.617, -6.944], [0.022, 3.548, -5.685], [1.243, 4.47, -5.686], [-1.235, 4.432, -5.64], [-0.02, 0.022, -5.645], [-3.764, 4.468, -5.631], [-2.533, 3.557, -5.636], [0.005, 2.672, -4.411], [-2.524, 6.235, -4.41], [-1.262, 1.784, -4.41], [-1.253, 5.344, -4.407], [1.261, 1.79, -4.398], [-2.518, 2.668, -4.406], [-2.518, 3.561, -3.147], [-1.259, 4.451, -3.147], [-2.518, 7.121, -3.147], [-3.777, 4.451, -3.147], [0.0, 3.561, -3.147], [-1.259, 0.89, -3.147], [-1.259, 5.341, -1.888], [-2.518, 2.67, -1.888], [-3.777, 5.341, -1.888], [-2.518, 6.231, -1.888], [-1.259, 1.78, -1.888], [0.0, 2.67, -1.888], [-2.518, 3.561, -0.629], [-1.259, 4.451, -0.629], [-2.518, 7.121, -0.629], [-3.777, 4.451, -0.629], [0.0, 3.561, -0.629], [1.259, 4.451, -0.629], [-1.259, 5.341, 0.629], [-2.518, 2.67, 0.629], [-3.777, 5.341, 0.629], [-2.518, 6.231, 0.629], [-1.259, 1.78, 0.629], [0.0, 2.67, 0.629], [-2.518, 3.561, 1.888], [-1.259, 4.451, 1.888], [-2.518, 7.121, 1.888], [-3.777, 4.451, 1.888], [0.0, 3.561, 1.888], [1.259, 4.451, 1.888], [-1.259, 5.341, 3.147], [-2.518, 2.67, 3.147], [-3.777, 5.341, 3.147], [-2.518, 6.231, 3.147], [-1.259, 1.78, 3.147], [0.0, 2.67, 3.147], [-2.52, 3.565, 4.393], [-5.025, 3.558, 4.394], [-3.772, 4.454, 4.404], [1.259, 4.446, 4.41], [0.0, 3.557, 4.41], [-1.254, 4.448, 4.424], [-2.496, 6.237, 5.654], [1.272, 1.804, 5.648], [-0.005, 2.652, 5.669], [-1.274, 1.78, 5.673], [-2.516, 2.673, 5.685], [-1.244, 5.343, 5.701], [-2.51, 3.642, 6.788], [0.016, 0.061, 6.83], [1.241, 4.424, 6.899], [-3.725, 4.474, 6.915], [-0.012, 3.492, 6.936], [-1.251, 4.364, 7.003], [-2.632, 6.539, 8.14], [-3.679, 5.418, 8.174], [-0.014, 2.577, 8.25], [-1.109, 1.435, 8.312], [-1.186, 4.914, 8.5], [-1.426, 6.198, 8.646], [-0.419, 0.428, 9.004], [0.111, 4.74, 9.234], [-2.094, 4.17, 9.314], [-3.356, 4.862, 9.43], [0.006, 3.301, 9.429], [-2.331, 1.744, 10.411], [-1.377, 6.063, 12.205], [1.209, 4.244, 12.08], [-3.82, 5.128, 12.967], [-1.284, 3.344, 13.094], [1.969, 3.692, 14.614], [-0.52, 5.466, 14.822], [-2.976, 4.546, 15.905], [-0.427, 2.753, 15.906], [2.236, 3.606, 17.286], [-0.185, 5.5, 17.54], [-0.114, 2.858, 18.804], [-2.621, 4.632, 18.817]]}}, {"contact_face": "(110)", "contact_strains_percent": [-0.3, -0.3], "area_angstrom2": 35.9, "formula": "C104Au27O16", "electron_barrier_eV": 1.25, "hole_barrier_eV": 4.04, "interface_energy_J_per_m2": 2.98, "k_mesh": [6, 4, 1], "largest_force_eV_per_angstrom": 0.225, "relaxation_settled": true, "thickest_mixed_layer_angstrom": 0.0, "contact_atoms": 27, "contact_atoms_over_3.6_angstrom_from_the_semiconductors": 27, "structure_from_the_learned_potential": {"lattice_angstrom": [[5.035, 0.0, 0.0], [0.0, 7.121, 0.0], [0.123, -3.497, 34.78]], "species": ["Au", "Au", "Au", "Au", "Au", "Au", "Au", "Au", "Au", "O", "O", "O", "O", "O", "O", "O", "O", "C", "C", "C", "C", "C", "C", "C", "C", "C", "C", "C", "C", "C", "C", "C", "C", "C", "C", "C", "C", "C", "C", "C", "C", "C", "C", "C", "C", "C", "C", "C", "C", "C", "C", "C", "C", "C", "C", "C", "C", "C", "C", "C", "C", "C", "C", "C", "C", "C", "C", "C", "C", "C", "C", "C", "C", "C", "C", "C", "C", "C", "C", "C", "C", "C", "C", "C", "C", "C", "C", "C", "C", "C", "C", "C", "C", "C", "C", "C", "C", "C", "C", "C", "C", "C", "C", "C", "C", "C", "C", "C", "C", "C", "C", "C", "C", "C", "C", "C", "C", "C", "C", "C", "C", "O", "O", "O", "O", "O", "O", "O", "O", "Au", "Au", "Au", "Au", "Au", "Au", "Au", "Au", "Au", "Au", "Au", "Au", "Au", "Au", "Au", "Au", "Au", "Au"], "cartesian_positions_angstrom": [[3.16, 3.995, -13.825], [1.482, 6.37, -13.818], [4.837, 1.619, -13.817], [0.643, 3.997, -12.237], [3.995, 6.375, -12.22], [2.328, 1.619, -12.22], [3.162, 3.997, -10.98], [4.857, 1.631, -10.96], [1.468, 6.363, -10.962], [3.598, 5.186, -8.328], [3.575, 1.591, -8.31], [2.71, 6.416, -8.315], [2.708, 2.835, -8.318], [0.078, 3.538, -8.013], [1.195, 4.47, -8.016], [0.076, 7.096, -8.016], [1.187, 0.917, -8.016], [3.792, 5.41, -6.909], [2.497, 6.16, -6.906], [3.791, 1.848, -6.905], [2.499, 2.602, -6.905], [0.034, 2.695, -6.854], [1.218, 1.761, -6.854], [0.039, 6.253, -6.854], [1.217, 5.314, -6.854], [2.503, 0.018, -5.706], [3.788, 4.434, -5.705], [2.506, 3.586, -5.705], [3.784, 0.868, -5.704], [0.008, 3.566, -5.628], [1.249, 0.891, -5.629], [1.248, 4.45, -5.627], [0.007, 0.003, -5.628], [2.523, 2.674, -4.418], [3.771, 5.341, -4.418], [3.774, 1.779, -4.42], [2.518, 6.229, -4.42], [5.032, 2.668, -4.389], [1.263, 1.784, -4.387], [1.258, 5.348, -4.39], [-0.008, 6.227, -4.39], [0.0, 0.0, -3.147], [3.777, 4.451, -3.147], [0.0, 3.561, -3.147], [3.777, 0.89, -3.147], [2.518, 0.0, -3.147], [1.259, 4.451, -3.147], [2.518, 3.561, -3.147], [1.259, 0.89, -3.147], [1.259, 1.78, -1.888], [0.0, 6.231, -1.888], [1.259, 5.341, -1.888], [0.0, 2.67, -1.888], [3.777, 1.78, -1.888], [2.518, 6.231, -1.888], [3.777, 5.341, -1.888], [2.518, 2.67, -1.888], [2.518, 3.561, -0.629], [1.259, 0.89, -0.629], [2.518, 0.0, -0.629], [1.259, 4.451, -0.629], [0.0, 3.561, -0.629], [3.777, 0.89, -0.629], [0.0, 0.0, -0.629], [3.777, 4.451, -0.629], [3.777, 5.341, 0.629], [2.518, 2.67, 0.629], [3.777, 1.78, 0.629], [2.518, 6.231, 0.629], [1.259, 5.341, 0.629], [0.0, 2.67, 0.629], [1.259, 1.78, 0.629], [0.0, 6.231, 0.629], [0.0, 0.0, 1.888], [3.777, 4.451, 1.888], [0.0, 3.561, 1.888], [3.777, 0.89, 1.888], [2.518, 0.0, 1.888], [1.259, 4.451, 1.888], [2.518, 3.561, 1.888], [1.259, 0.89, 1.888], [1.259, 1.78, 3.147], [0.0, 6.231, 3.147], [1.259, 5.341, 3.147], [0.0, 2.67, 3.147], [3.777, 1.78, 3.147], [2.518, 6.231, 3.147], [3.777, 5.341, 3.147], [2.518, 2.67, 3.147], [1.26, 0.889, 4.4], [1.26, 4.449, 4.397], [5.033, -0.001, 4.4], [-0.004, 3.56, 4.4], [2.519, 0.0, 4.418], [3.776, 4.449, 4.411], [2.522, 3.564, 4.413], [3.775, 0.885, 4.408], [1.267, 1.782, 5.648], [5.031, 6.225, 5.647], [1.258, 5.341, 5.647], [0.002, 2.664, 5.649], [2.52, 6.225, 5.683], [2.523, 2.669, 5.679], [3.775, 5.338, 5.678], [3.776, 1.778, 5.676], [1.249, 0.888, 6.888], [0.012, 7.124, 6.882], [0.01, 3.562, 6.888], [1.251, 4.449, 6.887], [2.506, 0.025, 6.962], [2.507, 3.581, 6.965], [3.794, 0.868, 6.965], [3.789, 4.431, 6.964], [1.225, 1.752, 8.115], [1.218, 5.324, 8.11], [0.044, 2.687, 8.107], [0.038, 6.262, 8.109], [2.499, 2.604, 8.166], [3.792, 1.85, 8.164], [2.502, 6.168, 8.163], [3.795, 5.415, 8.163], [1.181, 4.476, 9.27], [0.072, 3.523, 9.272], [0.077, 7.1, 9.272], [1.199, 0.909, 9.274], [2.708, 2.851, 9.578], [3.587, 1.608, 9.578], [2.697, 6.402, 9.579], [3.584, 5.162, 9.576], [-0.068, 5.249, 12.22], [1.581, 2.862, 12.224], [3.276, 0.492, 12.239], [4.111, 2.873, 13.482], [2.442, 5.238, 13.487], [0.759, 0.493, 13.498], [1.602, 2.87, 15.079], [-0.079, 5.241, 15.081], [3.28, 0.496, 15.086], [4.12, 2.871, 16.531], [0.763, 0.496, 16.533], [2.44, 5.242, 16.532], [1.603, 2.871, 18.021], [3.281, 0.497, 18.021], [-0.076, 5.244, 18.022], [4.122, 2.872, 19.512], [0.764, 0.498, 19.51], [2.442, 5.244, 19.512]]}, "structure_relaxed_in_r2scan": {"lattice_angstrom": [[5.035, 0.0, 0.0], [0.0, 7.121, 0.0], [0.12, -3.498, 34.934]], "species": ["Au", "Au", "Au", "Au", "Au", "Au", "Au", "Au", "Au", "O", "O", "O", "O", "O", "O", "O", "O", "C", "C", "C", "C", "C", "C", "C", "C", "C", "C", "C", "C", "C", "C", "C", "C", "C", "C", "C", "C", "C", "C", "C", "C", "C", "C", "C", "C", "C", "C", "C", "C", "C", "C", "C", "C", "C", "C", "C", "C", "C", "C", "C", "C", "C", "C", "C", "C", "C", "C", "C", "C", "C", "C", "C", "C", "C", "C", "C", "C", "C", "C", "C", "C", "C", "C", "C", "C", "C", "C", "C", "C", "C", "C", "C", "C", "C", "C", "C", "C", "C", "C", "C", "C", "C", "C", "C", "C", "C", "C", "C", "C", "C", "C", "C", "C", "C", "C", "C", "C", "C", "C", "C", "C", "O", "O", "O", "O", "O", "O", "O", "O", "Au", "Au", "Au", "Au", "Au", "Au", "Au", "Au", "Au", "Au", "Au", "Au", "Au", "Au", "Au", "Au", "Au", "Au"], "cartesian_positions_angstrom": [[3.163, 3.997, -13.966], [1.484, 6.371, -13.96], [4.841, 1.623, -13.96], [0.645, 3.998, -12.383], [3.997, 6.376, -12.374], [2.328, 1.62, -12.373], [3.163, 3.998, -11.139], [4.852, 1.628, -11.124], [1.474, 6.368, -11.125], [3.571, 5.159, -8.315], [3.566, 1.589, -8.312], [2.732, 6.423, -8.314], [2.725, 2.853, -8.312], [0.061, 3.541, -8.0], [1.204, 4.475, -8.003], [0.052, 7.102, -8.004], [1.197, 0.906, -7.998], [3.789, 5.407, -6.91], [2.508, 6.169, -6.91], [3.787, 1.842, -6.909], [2.507, 2.605, -6.907], [0.037, 2.699, -6.861], [1.222, 1.75, -6.86], [0.038, 6.262, -6.862], [1.223, 5.313, -6.861], [2.505, 0.017, -5.701], [3.79, 4.435, -5.703], [2.506, 3.577, -5.702], [3.789, 0.873, -5.701], [0.007, 3.56, -5.626], [1.25, 0.891, -5.624], [1.251, 4.452, -5.626], [0.008, -0.003, -5.624], [2.52, 2.672, -4.419], [3.774, 5.339, -4.419], [3.775, 1.778, -4.42], [2.52, 6.233, -4.419], [5.033, 2.668, -4.392], [1.261, 1.783, -4.391], [1.262, 5.343, -4.392], [-0.003, 6.229, -4.391], [0.0, 0.0, -3.147], [3.777, 4.451, -3.147], [0.0, 3.561, -3.147], [3.777, 0.89, -3.147], [2.518, 0.0, -3.147], [1.259, 4.451, -3.147], [2.518, 3.561, -3.147], [1.259, 0.89, -3.147], [1.259, 1.78, -1.888], [0.0, 6.231, -1.888], [1.259, 5.341, -1.888], [0.0, 2.67, -1.888], [3.777, 1.78, -1.888], [2.518, 6.231, -1.888], [3.777, 5.341, -1.888], [2.518, 2.67, -1.888], [2.518, 3.561, -0.629], [1.259, 0.89, -0.629], [2.518, 0.0, -0.629], [1.259, 4.451, -0.629], [0.0, 3.561, -0.629], [3.777, 0.89, -0.629], [0.0, 0.0, -0.629], [3.777, 4.451, -0.629], [3.777, 5.341, 0.629], [2.518, 2.67, 0.629], [3.777, 1.78, 0.629], [2.518, 6.231, 0.629], [1.259, 5.341, 0.629], [0.0, 2.67, 0.629], [1.259, 1.78, 0.629], [0.0, 6.231, 0.629], [0.0, 0.0, 1.888], [3.777, 4.451, 1.888], [0.0, 3.561, 1.888], [3.777, 0.89, 1.888], [2.518, 0.0, 1.888], [1.259, 4.451, 1.888], [2.518, 3.561, 1.888], [1.259, 0.89, 1.888], [1.259, 1.78, 3.147], [0.0, 6.231, 3.147], [1.259, 5.341, 3.147], [0.0, 2.67, 3.147], [3.777, 1.78, 3.147], [2.518, 6.231, 3.147], [3.777, 5.341, 3.147], [2.518, 2.67, 3.147], [1.261, 0.891, 4.399], [1.262, 4.452, 4.398], [5.033, -0.002, 4.399], [-0.002, 3.56, 4.398], [2.521, -0.0, 4.411], [3.774, 4.451, 4.411], [2.52, 3.56, 4.412], [3.775, 0.89, 4.411], [1.26, 1.782, 5.648], [5.034, 6.23, 5.648], [1.262, 5.343, 5.647], [-0.002, 2.669, 5.647], [2.521, 6.231, 5.679], [2.519, 2.671, 5.679], [3.777, 5.338, 5.679], [3.776, 1.778, 5.678], [1.252, 0.891, 6.882], [0.008, 7.12, 6.882], [0.009, 3.56, 6.88], [1.251, 4.451, 6.88], [2.505, 0.016, 6.959], [2.506, 3.577, 6.959], [3.79, 0.872, 6.959], [3.79, 4.434, 6.961], [1.221, 1.754, 8.117], [1.222, 5.311, 8.116], [0.037, 2.702, 8.118], [0.038, 6.26, 8.119], [2.507, 2.608, 8.167], [3.788, 1.848, 8.162], [2.508, 6.164, 8.164], [3.789, 5.403, 8.17], [1.202, 4.469, 9.257], [0.053, 3.543, 9.259], [0.054, 7.098, 9.262], [1.196, 0.914, 9.257], [2.727, 2.865, 9.573], [3.571, 1.602, 9.568], [2.726, 6.407, 9.57], [3.57, 5.146, 9.574], [-0.07, 5.25, 12.367], [1.587, 2.871, 12.372], [3.279, 0.498, 12.382], [4.111, 2.877, 13.617], [2.443, 5.243, 13.616], [0.761, 0.499, 13.623], [1.602, 2.872, 15.202], [-0.077, 5.246, 15.201], [3.28, 0.499, 15.206], [4.121, 2.874, 16.607], [0.763, 0.498, 16.608], [2.441, 5.245, 16.607], [1.604, 2.873, 18.086], [3.282, 0.499, 18.085], [-0.076, 5.246, 18.086], [4.123, 2.874, 19.564], [0.765, 0.499, 19.563], [2.443, 5.246, 19.564]]}}, {"contact_face": "(111)", "contact_strains_percent": [-0.3, -2.3], "area_angstrom2": 35.9, "formula": "C112Au30O16", "electron_barrier_eV": 1.52, "hole_barrier_eV": 3.78, "interface_energy_J_per_m2": 3.03, "k_mesh": [6, 4, 1], "largest_force_eV_per_angstrom": 0.198, "relaxation_settled": true, "thickest_mixed_layer_angstrom": 0.0, "contact_atoms": 30, "contact_atoms_over_3.6_angstrom_from_the_semiconductors": 30, "structure_from_the_learned_potential": {"lattice_angstrom": [[-5.035, 0.0, 0.0], [-2.518, -7.121, 0.0], [-1.887, -1.553, 37.952]], "species": ["Au", "Au", "Au", "Au", "Au", "Au", "Au", "Au", "Au", "Au", "O", "O", "O", "O", "O", "O", "O", "O", "C", "C", "C", "C", "C", "C", "C", "C", "C", "C", "C", "C", "C", "C", "C", "C", "C", "C", "C", "C", "C", "C", "C", "C", "C", "C", "C", "C", "C", "C", "C", "C", "C", "C", "C", "C", "C", "C", "C", "C", "C", "C", "C", "C", "C", "C", "C", "C", "C", "C", "C", "C", "C", "C", "C", "C", "C", "C", "C", "C", "C", "C", "C", "C", "C", "C", "C", "C", "C", "C", "C", "C", "C", "C", "C", "C", "C", "C", "C", "C", "C", "C", "C", "C", "C", "C", "C", "C", "C", "C", "C", "C", "C", "C", "C", "C", "C", "C", "C", "C", "C", "C", "C", "C", "C", "C", "C", "C", "C", "C", "C", "C", "O", "O", "O", "O", "O", "O", "O", "O", "Au", "Au", "Au", "Au", "Au", "Au", "Au", "Au", "Au", "Au", "Au", "Au", "Au", "Au", "Au", "Au", "Au", "Au", "Au", "Au"], "cartesian_positions_angstrom": [[-4.589, -2.835, -15.24], [-2.074, -1.41, -15.239], [-7.108, -7.105, -15.239], [-4.59, -5.683, -15.237], [-2.072, -4.258, -15.234], [-5.429, -1.414, -12.764], [-5.43, -4.259, -12.755], [-2.914, -5.688, -12.752], [-5.43, -7.109, -12.752], [-2.912, -2.839, -12.747], [-6.593, -5.553, -9.393], [-2.822, -0.691, -9.401], [-0.97, -1.994, -9.381], [-4.086, -5.55, -9.394], [-2.236, -4.245, -9.39], [-4.757, -4.243, -9.39], [-3.494, -1.996, -9.394], [-0.308, -0.688, -9.401], [-1.078, -2.679, -8.143], [-2.333, -3.558, -8.147], [-4.856, -3.558, -8.146], [-6.489, -6.239, -8.147], [-3.596, -2.68, -8.15], [-5.226, -7.124, -8.158], [-3.967, -6.238, -8.152], [-2.709, -7.126, -8.158], [-2.548, -0.899, -6.921], [-3.754, -1.777, -6.922], [-3.803, -5.334, -6.921], [-5.013, -4.459, -6.914], [-2.496, -4.454, -6.916], [-6.323, -5.336, -6.92], [-1.236, -1.774, -6.919], [-5.063, -0.899, -6.924], [-3.78, -6.236, -5.663], [-6.301, -6.234, -5.659], [-2.524, -0.002, -5.663], [-1.26, -2.67, -5.658], [-2.52, -3.56, -5.656], [-3.779, -2.667, -5.662], [-7.555, -7.126, -5.662], [-5.035, -3.562, -5.656], [-3.777, -5.345, -4.402], [-6.3, -5.342, -4.402], [-1.257, -1.778, -4.4], [-5.034, -0.888, -4.4], [-5.037, -4.45, -4.395], [-2.516, -0.887, -4.403], [-3.774, -1.779, -4.398], [-2.522, -4.445, -4.399], [-5.036, -3.561, -3.147], [-6.294, -6.231, -3.147], [-2.518, -3.561, -3.147], [-3.777, -6.231, -3.147], [-2.518, 0.0, -3.147], [-3.777, -2.67, -3.147], [0.0, 0.0, -3.147], [-1.259, -2.67, -3.147], [-3.777, -1.78, -1.888], [-5.036, -4.451, -1.888], [-1.259, -1.78, -1.888], [-2.518, -4.451, -1.888], [-3.777, -5.341, -1.888], [-2.518, -0.89, -1.888], [-6.294, -5.341, -1.888], [-5.036, -0.89, -1.888], [-2.518, 0.0, -0.629], [-3.777, -2.67, -0.629], [0.0, 0.0, -0.629], [-1.259, -2.67, -0.629], [-2.518, -3.561, -0.629], [-3.777, -6.231, -0.629], [-5.036, -3.561, -0.629], [-6.294, -6.231, -0.629], [-3.777, -5.341, 0.629], [-2.518, -0.89, 0.629], [-6.294, -5.341, 0.629], [-5.036, -0.89, 0.629], [-1.259, -1.78, 0.629], [-2.518, -4.451, 0.629], [-3.777, -1.78, 0.629], [-5.036, -4.451, 0.629], [-2.518, -3.561, 1.888], [-3.777, -6.231, 1.888], [-5.036, -3.561, 1.888], [-6.294, -6.231, 1.888], [0.0, 0.0, 1.888], [-1.259, -2.67, 1.888], [-2.518, 0.0, 1.888], [-3.777, -2.67, 1.888], [-1.259, -1.78, 3.147], [-2.518, -4.451, 3.147], [-3.777, -1.78, 3.147], [-5.036, -4.451, 3.147], [-6.294, -5.341, 3.147], [-5.036, -0.89, 3.147], [-3.777, -5.341, 3.147], [-2.518, -0.89, 3.147], [-1.265, -2.672, 4.395], [-6.287, -6.234, 4.396], [-5.04, -3.557, 4.395], [-2.518, -7.116, 4.397], [-3.78, -6.229, 4.397], [-3.776, -2.674, 4.396], [-2.518, -3.566, 4.396], [-5.032, -7.124, 4.393], [-6.288, -5.342, 5.652], [-3.776, -5.34, 5.656], [-1.266, -1.778, 5.651], [-5.032, -4.446, 5.651], [-5.038, -0.889, 5.658], [-2.526, -0.888, 5.652], [-3.781, -1.782, 5.651], [-2.514, -4.454, 5.654], [-6.272, -6.23, 6.92], [-3.754, -6.229, 6.917], [-5.062, -7.111, 6.912], [-1.289, -2.67, 6.917], [-5.011, -3.553, 6.915], [-2.549, -7.109, 6.918], [-2.498, -3.553, 6.912], [-3.808, -2.668, 6.914], [-5.228, -0.883, 8.15], [-2.707, -0.886, 8.148], [-4.847, -4.455, 8.147], [-2.335, -4.453, 8.146], [-6.108, -5.335, 8.156], [-1.446, -1.767, 8.149], [-3.589, -5.338, 8.148], [-3.97, -1.767, 8.145], [-6.002, -6.02, 9.4], [-3.487, -6.014, 9.391], [-2.812, -0.202, 9.392], [-4.742, -3.763, 9.384], [-0.306, -0.201, 9.391], [-4.073, -2.46, 9.382], [-2.231, -3.756, 9.383], [-1.554, -2.451, 9.393], [-3.116, -1.562, 12.859], [-3.115, -4.411, 12.857], [-5.634, -5.834, 12.869], [-5.633, -2.986, 12.867], [-0.598, -0.138, 12.871], [-2.276, -2.977, 15.35], [-4.793, -4.402, 15.351], [-2.278, -0.129, 15.353], [-2.278, -5.824, 15.354], [-4.794, -1.553, 15.353], [-1.437, -1.544, 17.803], [-3.954, -0.119, 17.804], [-3.955, -5.816, 17.804], [-6.472, -4.392, 17.803], [-3.954, -2.968, 17.802], [-5.627, -2.96, 20.252], [-3.109, -1.536, 20.253], [-0.592, -0.112, 20.254], [-5.627, -5.809, 20.255], [-3.109, -4.385, 20.253]]}, "structure_relaxed_in_r2scan": {"lattice_angstrom": [[-5.035, 0.0, 0.0], [-2.518, -7.121, 0.0], [-1.854, -1.53, 37.852]], "species": ["Au", "Au", "Au", "Au", "Au", "Au", "Au", "Au", "Au", "Au", "O", "O", "O", "O", "O", "O", "O", "O", "C", "C", "C", "C", "C", "C", "C", "C", "C", "C", "C", "C", "C", "C", "C", "C", "C", "C", "C", "C", "C", "C", "C", "C", "C", "C", "C", "C", "C", "C", "C", "C", "C", "C", "C", "C", "C", "C", "C", "C", "C", "C", "C", "C", "C", "C", "C", "C", "C", "C", "C", "C", "C", "C", "C", "C", "C", "C", "C", "C", "C", "C", "C", "C", "C", "C", "C", "C", "C", "C", "C", "C", "C", "C", "C", "C", "C", "C", "C", "C", "C", "C", "C", "C", "C", "C", "C", "C", "C", "C", "C", "C", "C", "C", "C", "C", "C", "C", "C", "C", "C", "C", "C", "C", "C", "C", "C", "C", "C", "C", "C", "C", "O", "O", "O", "O", "O", "O", "O", "O", "Au", "Au", "Au", "Au", "Au", "Au", "Au", "Au", "Au", "Au", "Au", "Au", "Au", "Au", "Au", "Au", "Au", "Au", "Au", "Au"], "cartesian_positions_angstrom": [[-4.577, -2.805, -15.292], [-2.06, -1.38, -15.29], [-7.095, -7.077, -15.291], [-4.577, -5.653, -15.291], [-2.06, -4.228, -15.29], [-5.433, -1.437, -12.815], [-5.435, -4.285, -12.81], [-2.917, -5.71, -12.809], [-5.434, -7.133, -12.807], [-2.916, -2.862, -12.806], [-6.572, -5.556, -9.396], [-2.804, -0.674, -9.396], [-0.966, -1.994, -9.397], [-4.057, -5.551, -9.393], [-2.224, -4.241, -9.398], [-4.743, -4.238, -9.399], [-3.489, -1.99, -9.399], [-0.276, -0.679, -9.399], [-1.068, -2.674, -8.161], [-2.328, -3.561, -8.164], [-4.842, -3.559, -8.163], [-6.484, -6.234, -8.158], [-3.585, -2.671, -8.165], [-5.226, -7.116, -8.159], [-3.966, -6.235, -8.157], [-2.706, -7.118, -8.161], [-2.544, -0.891, -6.918], [-3.749, -1.778, -6.922], [-3.802, -5.336, -6.919], [-5.007, -4.452, -6.919], [-2.489, -4.452, -6.918], [-6.32, -5.337, -6.917], [-1.231, -1.777, -6.919], [-5.061, -0.891, -6.919], [-3.776, -6.233, -5.665], [-6.295, -6.232, -5.663], [-2.518, 0.002, -5.662], [-1.259, -2.669, -5.664], [-2.518, -3.558, -5.662], [-3.775, -2.667, -5.664], [-7.553, -7.12, -5.664], [-5.034, -3.558, -5.663], [-3.777, -5.342, -4.405], [-6.295, -5.341, -4.404], [-1.259, -1.78, -4.405], [-5.035, -0.889, -4.405], [-5.036, -4.452, -4.406], [-2.518, -0.889, -4.404], [-3.776, -1.78, -4.404], [-2.518, -4.452, -4.406], [-5.036, -3.561, -3.147], [-6.294, -6.231, -3.147], [-2.518, -3.561, -3.147], [-3.777, -6.231, -3.147], [-2.518, 0.0, -3.147], [-3.777, -2.67, -3.147], [0.0, 0.0, -3.147], [-1.259, -2.67, -3.147], [-3.777, -1.78, -1.888], [-5.036, -4.451, -1.888], [-1.259, -1.78, -1.888], [-2.518, -4.451, -1.888], [-3.777, -5.341, -1.888], [-2.518, -0.89, -1.888], [-6.294, -5.341, -1.888], [-5.036, -0.89, -1.888], [-2.518, 0.0, -0.629], [-3.777, -2.67, -0.629], [0.0, 0.0, -0.629], [-1.259, -2.67, -0.629], [-2.518, -3.561, -0.629], [-3.777, -6.231, -0.629], [-5.036, -3.561, -0.629], [-6.294, -6.231, -0.629], [-3.777, -5.341, 0.629], [-2.518, -0.89, 0.629], [-6.294, -5.341, 0.629], [-5.036, -0.89, 0.629], [-1.259, -1.78, 0.629], [-2.518, -4.451, 0.629], [-3.777, -1.78, 0.629], [-5.036, -4.451, 0.629], [-2.518, -3.561, 1.888], [-3.777, -6.231, 1.888], [-5.036, -3.561, 1.888], [-6.294, -6.231, 1.888], [0.0, 0.0, 1.888], [-1.259, -2.67, 1.888], [-2.518, 0.0, 1.888], [-3.777, -2.67, 1.888], [-1.259, -1.78, 3.147], [-2.518, -4.451, 3.147], [-3.777, -1.78, 3.147], [-5.036, -4.451, 3.147], [-6.294, -5.341, 3.147], [-5.036, -0.89, 3.147], [-3.777, -5.341, 3.147], [-2.518, -0.89, 3.147], [-1.258, -2.671, 4.405], [-6.294, -6.232, 4.405], [-5.036, -3.562, 4.406], [-2.518, -7.12, 4.404], [-3.777, -6.23, 4.406], [-3.778, -2.67, 4.404], [-2.519, -3.558, 4.404], [-5.034, -7.122, 4.405], [-6.296, -5.34, 5.664], [-3.774, -5.34, 5.664], [-1.259, -1.78, 5.663], [-5.034, -4.454, 5.664], [-5.037, -0.89, 5.662], [-2.519, -0.893, 5.664], [-3.779, -1.781, 5.664], [-2.517, -4.45, 5.662], [-6.265, -6.233, 6.919], [-3.752, -6.234, 6.92], [-5.064, -7.12, 6.918], [-1.288, -2.673, 6.918], [-5.01, -3.558, 6.918], [-2.544, -7.116, 6.916], [-2.491, -3.559, 6.919], [-3.804, -2.673, 6.92], [-5.227, -0.889, 8.16], [-2.708, -0.891, 8.162], [-4.846, -4.451, 8.161], [-2.328, -4.451, 8.163], [-6.104, -5.336, 8.16], [-1.45, -1.776, 8.158], [-3.587, -5.337, 8.161], [-3.967, -1.775, 8.161], [-6.007, -6.013, 9.398], [-3.495, -6.019, 9.398], [-2.802, -0.208, 9.397], [-4.749, -3.775, 9.399], [-0.287, -0.211, 9.398], [-4.064, -2.458, 9.395], [-2.231, -3.773, 9.4], [-1.547, -2.457, 9.394], [-3.136, -1.621, 12.817], [-3.137, -4.47, 12.817], [-5.654, -5.893, 12.822], [-5.654, -3.046, 12.822], [-0.619, -0.198, 12.823], [-2.288, -2.995, 15.303], [-4.805, -4.419, 15.304], [-2.288, -0.147, 15.304], [-2.288, -5.843, 15.304], [-4.804, -1.57, 15.304], [-1.448, -1.548, 17.719], [-3.966, -0.123, 17.72], [-3.966, -5.82, 17.72], [-6.483, -4.396, 17.719], [-3.965, -2.972, 17.719], [-5.589, -2.88, 20.138], [-3.071, -1.456, 20.138], [-0.554, -0.032, 20.139], [-5.589, -5.729, 20.138], [-3.071, -4.304, 20.138]]}}], "run_times": ["structure search with the learned potential PET-MAD, 3 runs (108 to 158 atoms): 774 to 1,400 s each on 16 vCPUs (AMD EPYC, Intel Xeon).", "r²SCAN relaxation in our DFT code, 3 runs (108 to 158 atoms): 108 to 429 s each on 16 vCPUs (AMD EPYC, Intel Xeon).", "r²SCAN single point in our DFT code, 3 runs (108 to 158 atoms): 183 to 503 s each on 16 vCPUs (AMD EPYC)."]}